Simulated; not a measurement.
{"formula": "Cs2KZnF6", "space_group": "Fm-3m", "property": "magnetocrystalline anisotropy and orbital moments", "method": {"name": "r²SCAN with spin–orbit coupling, by second variation with a local stand-in for r²SCAN's exchange–correlation kernel in the spins' response", "program": "dft", "known_error": "On 20 ferromagnetic metals in our tests, given their measured structures and orders, it had the measured easy direction for 15 and the anisotropy constant within a factor of two for 10, but another order can reverse its sign."}, "notes": ["These values belong to the calculated collinear order, which may well not be the real one, and another order would have others.", "The finest k-mesh has 216 points, with 107 empty bands and a smearing of 0.1 eV.", "By its cubic symmetry the crystal has no anisotropy of second order.", "The remaining notes are on the crystal's structure and ground state.", "Without a U, r²SCAN can turn an insulating oxide or halide with moments into a metal.", "r²SCAN can give a metal moments that are too large, or that the real one lacks, and can choose the wrong order."], "caution": "The crystal's structure or ground state is in some doubt; see the notes after the results.", "structure": {"cell": {"a": 9.001}, "sites": [["Cs", "8c", 0.25, 0.25, 0.25], ["K", "4a", 0, 0, 0], ["Zn", "4b", 0.5, 0.5, 0.5], ["F", "24e", 0.2836, 0, 0]], "relaxed_in": "r²SCAN", "starting_structure": "a calculated one from the Alexandria database"}, "values": {"anisotropy_constant_MJ_per_m3": null}, "ground_state": {"method": "r²SCAN", "program": "dft", "energy_above_hull_meV_per_atom": 0, "magnetic_order": "ferromagnetic", "kind_of_order_is_decided_in_this_method": false}, "notes_on_the_results": {"notes": ["None of the figures below is given as a value, since it is an oxide or a halide that comes out as a metal, which is often false and then spoils the anisotropy.", "Spin–orbit coupling is added to the collinear state by second variation. In r²SCAN the spin moments within atomic spheres are Zn 0.27, F 0.12 μB. The net spin moment gives μ₀M = 0.06 T.", "Orbital moments within atomic spheres, in second variation, with the spins along a, and positive where parallel to the atom's spin: Zn 0.021 μB.", "The remaining notes are on the crystal's structure and ground state.", "The magnetic order is undecided, since the lowest states are too close to rank with confidence.", "The Zn ions lie on a symmetry axis and, by a rough count from the net moment, may have their d level partly filled. Uniform strains that split it led to no clearly lower state, but no run started from a Jahn–Teller distortion that alternates from ion to ion. So r²SCAN could have missed a gap that needs such a distortion, or an order of the orbitals or charges."]}, "run_times": {"this_property": ["r²SCAN single point with force-theorem magnetic anisotropy (10 atoms, 6×6×6 k-mesh, spin-polarised): 47 s on 4 vCPUs (Intel Xeon)."]}}